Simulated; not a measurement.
{"material": "amorphous Ti₈₅Hf₁₅ oxide", "family": "optical oxide films and glasses", "design": {"base": "Ti", "second": "Hf", "second_percent": 15, "third": null, "third_percent": 0, "fourth": null, "fourth_percent": 0}, "nominal_atomic_percent": {"Hf": 5.0, "O": 66.67, "Ti": 28.33}, "method": "One cell of this glass, which learned potentials quenched from the melt and DFT then relaxed. One cell's values scatter about the glass's. Springs kept the hot anions from pairing. So fast a quench leaves more disorder than a real glass has, and the composition may really crystallise or unmix. VASP then calculated the cells in r²SCAN+rVV10 at one k-point, without spin. A cell counts as relaxed if no force is over 0.15 eV/Å. A learned potential proposes how the ions follow a strain or a field, and directions in which it slides are pinned. That can leave one cell's modulus a fifth too high. The moduli are Voigt's averages, an upper bound. Neighbours are counted within 1.32 times the cation's usual distance to its three nearest anions, and their means are over the cations. The mean bond length averages each kind of bond's median. The formation energy is from the elements' crystals and molecules, whose runs had their own cutoff and k-meshes, with no correction. The electrons' responses are plain r²SCAN's. The spectrum is of independent electrons on a finer mesh, with the empty bands raised by HSE06's shift. Tauc's line is fitted where α is 30,000 to 200,000 per cm, and no gap is given where it ends well below the cells' lowest transitions. The index is at 633 nm, from ε∞ in a finite field, with that spectrum's dispersion.", "check_against_measurements": {"summary": "Against measurements on dense films and bulk glasses of oxides and oxynitrides, this method's mean error, and its root-mean-square error in a change, were: density 1% low and 5% (45 cases); Young's modulus 18% low and 21% (29 cases); index 1% high and 3% (34 cases); dielectric constant κ 3% low and 37% (76 cases); Tauc gap 13% low and 23% (31 cases, and 1 with no value). Over amorphous materials of all sorts, they were 1% high and 2% for 50 bond lengths, and 1% high and 13% for 53 coordination numbers. No formation energy or thermal conductivity was compared.", "properties": {"density": {"bar": "met", "least_change_taken_as_resolved": "12%"}, "Young's modulus": {"bar": "missed, with an error in a change of 21% (23% among films), against a bar of 11% and 64% for predicting no change", "least_change_taken_as_resolved": "26%"}, "refractive index": {"bar": "missed, with an error in a change of 4.1% among films, against a bar of 3.5% and 19% for predicting no change", "least_change_taken_as_resolved": "7%"}, "dielectric constant κ": {"bar": "missed, with an error in a change of 37% (45% among films), against a bar of 15% and 90% for predicting no change", "least_change_taken_as_resolved": "57%"}, "Tauc gap": {"bar": "missed, with an error in a change of 23%, against a bar of 9% and 39% for predicting no change", "least_change_taken_as_resolved": "26%"}, "mean bond length": {"bar": "missed, with an error in a change of 2.7% among films, against a bar of 2% and 22% for predicting no change", "least_change_taken_as_resolved": "4%"}, "mean coordination number": {"bar": "missed, with an error in a change of 13% (15% among films), against a bar of 10% and 69% for predicting no change", "least_change_taken_as_resolved": "17%"}}}, "atoms_in_the_cell": {"Hf": 5, "O": 66, "Ti": 28}, "density_g_per_cm3": 4.792, "youngs_modulus_gpa": 111.276, "mean_coordination": 5.727, "mean_bond_length_angstrom": 1.969, "formation_energy_ev_per_atom": -3.362, "static_dielectric_constant": 27.543, "refractive_index": 2.366, "tauc_gap_ev": 4.108, "bulk_modulus_gpa": 113.474, "shear_modulus_gpa": 41.628, "electronic_dielectric_constant": 5.281, "hse06_gap_between_levels_at_gamma_ev": 4.011, "failures": [], "structure_from_the_learned_potential": {"cubic_cell_side_angstrom": 10.45, "positions_angstrom": {"Hf": [[1.119, 10.326, 8.832], [8.509, 6.312, 4.875], [7.276, 3.732, 0.82], [1.684, 5.581, 9.885], [6.834, 6.736, 2.032]], "O": [[8.182, 2.925, 2.609], [10.186, 9.678, 1.852], [9.94, 5.308, 3.489], [0.452, 2.822, 2.656], [7.869, 4.241, 7.778], [7.589, 0.141, 3.749], [3.08, 1.754, 0.12], [5.579, 1.932, 9.107], [9.825, 9.36, 4.18], [5.152, 5.327, 1.643], [9.293, 7.371, 6.367], [1.305, 6.926, 6.113], [5.13, 6.173, 8.313], [4.61, 4.168, 4.23], [8.088, 6.871, 8.997], [2.283, 5.462, 3.828], [0.273, 6.632, 0.821], [3.253, 0.254, 8.181], [6.786, 5.692, 3.811], [8.269, 7.638, 3.34], [1.198, 7.677, 3.433], [3.24, 6.98, 9.989], [9.231, 1.389, 8.04], [5.816, 2.61, 1.547], [5.979, 8.603, 2.414], [3.014, 9.076, 2.474], [7.147, 10.076, 9.156], [2.311, 5.383, 1.426], [4.762, 8.677, 7.807], [5.877, 7.382, 0.183], [3.502, 2.973, 7.274], [10.232, 3.689, 7.642], [0.392, 9.777, 6.905], [5.075, 0.893, 6.479], [6.37, 4.752, 9.772], [8.15, 8.236, 0.915], [8.1, 5.455, 1.25], [5.43, 4.243, 6.519], [7.298, 0.143, 1.355], [8.176, 10.023, 6.231], [2.26, 9.637, 10.403], [4.764, 0.375, 2.647], [2.924, 3.041, 2.415], [3.108, 8.882, 5.191], [1.133, 0.491, 4.501], [1.869, 0.791, 2.182], [3.625, 4.479, 9.561], [4.473, 7.002, 3.912], [1.269, 3.235, 5.252], [6.87, 6.346, 6.224], [3.776, 6.102, 6.118], [0.226, 6.518, 8.782], [1.347, 1.893, 8.22], [0.771, 3.739, 10.336], [10.059, 8.936, 9.234], [3.473, 1.833, 4.757], [2.041, 4.975, 7.77], [2.075, 8.516, 8.15], [0.371, 1.238, 10.412], [8.29, 2.526, 10.018], [5.563, 9.385, 5.155], [6.219, 2.014, 4.451], [4.734, 9.76, 0.059], [9.381, 1.913, 5.156], [8.625, 4.271, 5.267], [7.17, 1.901, 6.882]], "Ti": [[1.512, 3.358, 7.037], [1.027, 9.604, 3.098], [8.672, 3.055, 6.665], [6.35, 1.305, 2.625], [3.964, 4.92, 7.608], [3.822, 1.89, 8.851], [3.615, 4.672, 2.706], [7.336, 1.348, 8.706], [9.828, 0.068, 5.58], [0.273, 7.77, 7.351], [2.592, 7.033, 4.934], [10.087, 2.53, 9.24], [3.52, 8.646, 9.252], [6.556, 9.272, 0.25], [9.453, 3.341, 3.732], [4.617, 8.867, 3.566], [4.122, 9.721, 6.555], [4.891, 2.63, 5.569], [0.898, 6.11, 2.564], [5.432, 5.684, 5.119], [1.479, 2.368, 1.07], [4.877, 5.811, 10.252], [8.521, 9.365, 2.622], [9.451, 7.471, 10.075], [1.929, 2.063, 3.933], [6.779, 0.379, 5.486], [7.003, 5.763, 8.109], [3.419, 0.01, 1.274]]}}, "structure_relaxed_by_dft": {"cubic_cell_side_angstrom": 10.445, "positions_angstrom": {"Hf": [[1.111, 10.33, 8.832], [8.513, 6.3, 4.863], [7.234, 3.739, 0.821], [1.675, 5.573, 9.883], [6.831, 6.732, 2.019]], "O": [[8.147, 2.909, 2.604], [10.193, 9.655, 1.845], [9.936, 5.294, 3.485], [0.434, 2.802, 2.66], [7.864, 4.248, 7.764], [7.605, 0.135, 3.759], [3.078, 1.75, 0.137], [5.57, 1.946, 9.098], [9.828, 9.343, 4.182], [5.184, 5.291, 1.624], [9.294, 7.355, 6.359], [1.316, 6.947, 6.116], [5.12, 6.181, 8.304], [4.622, 4.166, 4.227], [8.08, 6.877, 8.992], [2.295, 5.453, 3.831], [0.281, 6.613, 0.825], [3.245, 0.279, 8.174], [6.791, 5.684, 3.8], [8.274, 7.627, 3.333], [1.205, 7.664, 3.426], [3.231, 6.966, 9.952], [9.218, 1.405, 8.047], [5.786, 2.585, 1.538], [6.003, 8.603, 2.413], [3.028, 9.063, 2.466], [7.141, 10.085, 9.148], [2.341, 5.392, 1.421], [4.753, 8.688, 7.797], [5.861, 7.373, 0.178], [3.488, 2.98, 7.258], [10.226, 3.692, 7.657], [0.377, 9.785, 6.916], [5.084, 0.895, 6.5], [6.357, 4.74, 9.741], [8.142, 8.23, 0.915], [8.099, 5.453, 1.231], [5.434, 4.244, 6.525], [7.297, 0.139, 1.352], [8.177, 10.022, 6.245], [2.269, 9.635, 10.394], [4.771, 0.365, 2.652], [2.909, 3.041, 2.437], [3.111, 8.881, 5.172], [1.135, 0.484, 4.502], [1.875, 0.78, 2.192], [3.625, 4.459, 9.556], [4.481, 6.999, 3.899], [1.253, 3.222, 5.257], [6.864, 6.341, 6.211], [3.778, 6.097, 6.105], [0.225, 6.521, 8.779], [1.34, 1.901, 8.23], [0.779, 3.733, 10.346], [10.059, 8.936, 9.25], [3.475, 1.826, 4.782], [2.036, 4.984, 7.779], [2.069, 8.53, 8.146], [0.365, 1.243, 10.418], [8.272, 2.545, 10.015], [5.55, 9.4, 5.142], [6.204, 1.998, 4.449], [4.738, 9.756, 0.054], [9.36, 1.911, 5.142], [8.615, 4.266, 5.258], [7.165, 1.909, 6.867]], "Ti": [[1.507, 3.364, 7.04], [1.035, 9.593, 3.098], [8.67, 3.06, 6.668], [6.366, 1.307, 2.622], [3.958, 4.926, 7.596], [3.81, 1.917, 8.863], [3.625, 4.664, 2.702], [7.326, 1.359, 8.699], [9.822, 0.068, 5.568], [0.267, 7.776, 7.35], [2.598, 7.037, 4.932], [10.069, 2.54, 9.253], [3.518, 8.644, 9.247], [6.563, 9.265, 0.244], [9.43, 3.329, 3.729], [4.628, 8.876, 3.551], [4.106, 9.735, 6.551], [4.9, 2.628, 5.591], [0.914, 6.091, 2.567], [5.441, 5.684, 5.099], [1.467, 2.353, 1.084], [4.867, 5.804, 10.242], [8.521, 9.351, 2.623], [9.453, 7.459, 10.076], [1.938, 2.057, 3.945], [6.78, 0.376, 5.491], [6.995, 5.771, 8.103], [3.43, 0.011, 1.271]]}}, "run_times": ["melt and quench on the learned potential PET-MAD-S 1.6 (with VASP's single points, to correct its pressure), 6 runs (99 atoms): 7,131 to 10,180 s each on 4 vCPUs (AMD EPYC).", "r²SCAN+rVV10 relaxation in VASP, 6 runs (99 atoms): 408 to 2,643 s each on 16 vCPUs (AMD EPYC, Intel Xeon).", "r²SCAN response to a field in VASP, 4 runs (99 atoms): 1,397 to 2,254 s each on 16 vCPUs (AMD EPYC).", "r²SCAN+rVV10 force constants in VASP, 4 runs (99 atoms): 884 to 1,398 s each on 16 vCPUs (AMD EPYC, Intel Xeon).", "r²SCAN+rVV10 elastic constants in VASP, 6 runs (99 atoms): 974 to 1,946 s each on 16 vCPUs (AMD EPYC, Intel Xeon).", "HSE06 levels in VASP, 4 runs (99 atoms): 181 to 338 s each on 16 vCPUs (AMD EPYC, Intel Xeon).", "r²SCAN optical spectrum in VASP, 4 runs (99 atoms): 601 to 1,185 s each on 16 vCPUs (AMD EPYC)."]}